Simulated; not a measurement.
{"title": "an adsorbed MoOCl₃ taking Cl from the terrace, and leaving as MoOCl₄, on Mo(110) with 6 Cl on the cell's terrace", "sort": "a metal adatom's uptake of a ligand, and its desorption", "process": "chemical etching, by neutral molecules or atoms in a vacuum, with no ions, light or solvent", "equation": "*MoOCl₃ + *Cl → MoOCl₄(g)", "notation": "A star marks an atom or group that is bound to the metal, and (g) one molecule in the gas. The adatom is written with every ligand that touches it, whether or not that also touches the terrace.", "surface": "Mo(110), with one Mo adatom as *MoOCl₃, and 6 further Cl on the terrace in each cell (5.4 per nm²). A learned potential relaxed 240 arrangements, and DFT 3 of the lowest that have just those ligands on the adatom, a further Cl near it and a whole terrace. The lowest that kept those ligands and the terrace in DFT is used, and another form may be lower.", "series": [{"series": "A metal's adatom takes a ligand from the terrace and desorbs (the element that it takes: Cl; the atoms of that element that it already has: 3; its other ligands, which are O atoms: 1; the atoms of that element on the cell's terrace: 6)", "what_changes": "the metal and its face", "here": "Mo on Mo(110)"}, {"series": "A metal's adatom takes a ligand from the terrace and desorbs (the metal and its face: Mo on Mo(110); the element that it takes: Cl; its other ligands, which are O atoms: 1; the atoms of that element on the cell's terrace: 6)", "what_changes": "the atoms of that element that it already has", "here": 3}, {"series": "A metal's adatom takes a ligand from the terrace and desorbs (the metal and its face: Mo on Mo(110); the element that it takes: Cl; the atoms of that element that it already has: 3; the atoms of that element on the cell's terrace: 6)", "what_changes": "its other ligands, which are O atoms", "here": 1}, {"series": "A metal's adatom takes a ligand from the terrace and desorbs (the metal and its face: Mo on Mo(110); the element that it takes: Cl; the atoms of that element that it already has: 3; its other ligands, which are O atoms: 1)", "what_changes": "the atoms of that element on the cell's terrace", "here": 6}], "method": {"slab": "The slab was cut from the bulk crystal, with 4 atomic layers. The lowest 2 are held at the bulk's places. For this record DFT relaxed all but the 32 held atoms of the slab's 75 (Mo₆₅OCl₉), in a periodic cell of 10.89 by 10.89 Å at 109° (1.12 nm²) that is 25 Å high.", "dft": "Plane-wave PAW DFT, with a cutoff of 540 eV (around which the plane waves fade out), a 3×3 mesh of k-points centred on Γ, Gaussian smearing of 0.2 eV and a dipole correction. Each gas is one molecule in a box, at the same cutoff. Structures were converged on r²SCAN+rVV10's own forces, to 0.03 eV/Å unless a doubt says otherwise, by our optimiser, in which a learned potential only chooses the next point. Each energy is then a single point with a search for lower electronic states, magnetic ones included. The values in rev-vdW-DF2 and RPBE are such single points on r²SCAN+rVV10's structures, and not those methods' own minima or saddles. RPBE has no dispersion term, so can put a state that dispersion binds, as it does a large adsorbed molecule, far too high.", "search": "Paths were searched with the potential PET-MAD (PET-MAD-S 1.6, learned from r²SCAN without spin), with D3(BJ) added. From 4 choices of reacting atoms it relaxed 386 poses with the bonds half made, tried to climb from 19 of them to saddles, and drove the bonds from 40 other starts, and found 55 paths, repeats included. The choices were of these sorts: with Cl pulled along the terrace; with Cl pulled off the terrace. 3 of the lowest paths were then tried in DFT. The record gives the lowest, preferring those without side reactions. Each saddle has a negative curvature in DFT, and was followed down on both sides. A lower path, or another reaction altogether, may exist. Beside those counts, a second search from 53 new starts, with another learned potential, offered DFT one further path. A further search with the first potential set a terrace's Cl down all around the group, and pulled it in from 5 places where it came to rest. That gave no path, or none that looked clearly better, for DFT to follow. Lastly, a learned potential tried 101 hops, turns and uptakes, in search of a lower route, with any minima that the terrace's symmetry or an exchange of like atoms relates taken as one. That gave none.", "zero_point_terms": "They are harmonic, from the vibrations of 10 atoms at and around the reacting bonds, with all the others held.", "warnings": "The optimiser's points go through the program's interface for dynamics, which can warn of a trajectory's energy whenever the search jumps to an unrelated structure. A real change of electronic state at a given structure shows against its single point, and is then listed as a doubt."}, "known_errors": ["This sort of step hasn't been checked against measurements. In a related check of 14 measured bonds of H, O, Cl and I atoms to metals, r²SCAN+rVV10 overbound by a mean 12% (28% in the four with a halogen), where RPBE erred by 5%.", "In 25 such steps whose site and path were searched again, from other seeds and harder, the barrier moved by a mean 0.09 eV (16%). It fell by 0.1 to 0.2 eV in four, and rose by 0.1 to 0.5 eV in six. ", "Energies are electronic ones, extrapolated to no smearing, with no zero-point, thermal or entropy terms and no spin–orbit coupling. They hold for this slab and coverage, and the slab's size wasn't varied for this case.", "The adatom stands for one that a step edge, an ion or earlier etching has supplied, and the cost of making it isn't included. Real metals often etch through a thicker reacted layer, or as dimers and trimers, which weren't calculated."], "doubts": ["Some of these results are doubtful; see the notes after them."], "reacting_bonds": {"mechanism_searched": "The adatom binds one more Cl, which may also stay bound to the terrace. The path ends at the adsorbed MoOCl₄, if that has a minimum, and the desorption is then given only as an energy.", "bonds_to_form": ["Mo65–Cl70"], "bonds_free_to_break_or_stay": ["Mo54–Cl70", "Mo50–Cl70", "Mo55–Cl70"]}, "outcome": "One saddle was found on the path. The step's largest rise is from the surface before the step to the products apart. At the barrier's saddle another adsorbed Cl moves most. At the path's end the new ligand is on 3 terrace atoms.", "values": [{"quantity": "barrier", "definition": "The energy of the saddle less that of the surface before the step.", "eV": {"r²SCAN+rVV10": 0.89, "rev-vdW-DF2": 0.84, "RPBE": 0.65}, "agreement": "The slab's 2 methods with dispersion span 0.05 eV, or 6% of r²SCAN+rVV10's value.", "zero_point_term_to_add_eV": {"r²SCAN+rVV10": 0.0}}, {"quantity": "reverse barrier", "definition": "The energy of the saddle less that of the path's end.", "eV": {"r²SCAN+rVV10": 0.07, "rev-vdW-DF2": 0.0, "RPBE": -0.03}, "agreement": "The slab's 2 methods with dispersion span 0.07 eV.", "zero_point_term_to_add_eV": {"r²SCAN+rVV10": 0.01}}, {"quantity": "largest rise", "definition": "Each method's own largest rise from one state to a later one, between the reactants and the products, among the states that it calculated. In r²SCAN+rVV10 it's from the surface before the step to the products apart.", "eV": {"r²SCAN+rVV10": 6.34, "rev-vdW-DF2": 5.63, "RPBE": 2.96}, "agreement": "The slab's 2 methods with dispersion span 0.71 eV, or 11% of r²SCAN+rVV10's value.", "zero_point_term_to_add_eV": {"r²SCAN+rVV10": -0.02}}, {"quantity": "reaction energy", "definition": "The energy of the products apart less that of the surface before the step. It's negative where the step releases energy. The surface after is the lowest of 3 relaxed forms.", "eV": {"r²SCAN+rVV10": 6.34, "rev-vdW-DF2": 5.63, "RPBE": 2.96}, "agreement": "The slab's 2 methods with dispersion agree on the sign, and span 0.71 eV, or 11% of r²SCAN+rVV10's value. RPBE, without dispersion, has the same sign as r²SCAN+rVV10.", "zero_point_term_to_add_eV": {"r²SCAN+rVV10": -0.02}}, {"quantity": "reaction energy before anything leaves", "definition": "The energy of the path's end less that of the surface before the step. The path's end may not be the adsorbed product's lowest form.", "eV": {"r²SCAN+rVV10": 0.82, "rev-vdW-DF2": 0.83, "RPBE": 0.69}, "agreement": "The slab's 2 methods with dispersion agree on the sign, and span 0.01 eV, or 1% of r²SCAN+rVV10's value. RPBE, without dispersion, has the same sign as r²SCAN+rVV10.", "zero_point_term_to_add_eV": {"r²SCAN+rVV10": -0.01}}, {"quantity": "desorption energy of what leaves", "definition": "The energy of the products apart less that of the path's end. It includes the surface's relaxation afterwards, and no barrier to it was searched for. The path's end may not be the adsorbed product's lowest form.", "eV": {"r²SCAN+rVV10": 5.52, "rev-vdW-DF2": 4.79, "RPBE": 2.27}, "agreement": "The slab's 2 methods with dispersion agree on the sign, and span 0.73 eV, or 13% of r²SCAN+rVV10's value. RPBE, without dispersion, has the same sign as r²SCAN+rVV10.", "zero_point_term_to_add_eV": {"r²SCAN+rVV10": -0.01}}, {"quantity": "reaction energy to the lowest adsorbed product found", "definition": "The energy of the lowest adsorbed product of a separate search, to which no path was calculated, less that of the surface before the step. In it the adatom is on 4 terrace atoms, and has O at 2.13 Å (on 3 terrace atoms), Cl at 2.35 Å (clear of the terrace), Cl at 2.45 Å (on 1 terrace atom), Cl at 2.51 Å (on 2 terrace atoms) and Cl at 2.51 Å (on 2 terrace atoms).", "eV": {"r²SCAN+rVV10": 0.36, "rev-vdW-DF2": 0.26, "RPBE": 0.06}, "agreement": "The slab's 2 methods with dispersion agree on the sign, and span 0.10 eV, or 28% of r²SCAN+rVV10's value. RPBE, without dispersion, has the same sign as r²SCAN+rVV10."}, {"quantity": "desorption energy from the lowest adsorbed product found", "definition": "The energy of the products apart less that of this adsorbed product. No barrier to it was searched for.", "eV": {"r²SCAN+rVV10": 5.99, "rev-vdW-DF2": 5.36, "RPBE": 2.9}, "agreement": "The slab's 2 methods with dispersion agree on the sign, and span 0.63 eV, or 11% of r²SCAN+rVV10's value. RPBE, without dispersion, has the same sign as r²SCAN+rVV10."}], "rate_constants": {"about": "log₁₀ of rates in s⁻¹ over one saddle at one site, by harmonic transition-state theory. Each takes its method's energies, and r²SCAN+rVV10's quantum vibrations of the atoms that the zero-point terms cover, with those under 50 cm⁻¹ raised to that. The spread is that of the methods with dispersion. It isn't the whole error, since tunnelling, other paths, anharmonic motion and the other atoms' entropy are left out. None is given where a barrier is too low for the theory, or from a molecule that the method binds by under 3kT. They haven't been checked against measurements, and aren't rates of growth or etching.", "tables": [{"of": "From the surface before the step over the saddle. The products lie above this saddle, so the whole step can be far slower.", "rates": [{"celsius": 25, "log10_per_second": {"r²SCAN+rVV10": -2.6, "rev-vdW-DF2": -1.7, "RPBE": 1.4}, "spread_in_decades": 0.9}, {"celsius": 250, "log10_per_second": {"r²SCAN+rVV10": 3.9, "rev-vdW-DF2": 4.4, "RPBE": 6.2}, "spread_in_decades": 0.5}, {"celsius": 600, "log10_per_second": {"r²SCAN+rVV10": 7.3, "rev-vdW-DF2": 7.6, "RPBE": 8.7}, "spread_in_decades": 0.3}]}, {"of": "Backwards from the path's end over the saddle.", "rates": [{"celsius": 25, "log10_per_second": {"r²SCAN+rVV10": 10.6, "rev-vdW-DF2": null, "RPBE": null}}, {"celsius": 250, "log10_per_second": {"r²SCAN+rVV10": 11.1, "rev-vdW-DF2": null, "RPBE": null}}, {"celsius": 600, "log10_per_second": {"r²SCAN+rVV10": 11.4, "rev-vdW-DF2": null, "RPBE": null}}]}]}, "notes": ["In the surface after the step the other adsorbed Cl atoms are in the lowest arrangement that was relaxed for this record, so the energies to the gas include their rearranging.", "In rev-vdW-DF2 the atoms' moments differ much from r²SCAN+rVV10's in the saddle and the path's end."], "states": {"about": "All of these are r²SCAN+rVV10's, unless a key names another method. An atom's number is its place in the cell, and a bonded neighbour is any atom within about 1.3 times the sum of the covalent radii, which at a saddle can be a mere contact. Energies count from the surface before the step, with any arriving gas far away. An imaginary wavenumber is from DFT's curvature along a direction that the optimiser's model gave, so its size is a lower limit. Atoms' moments are Hirshfeld's. Where a molecule has no bound empty level, its LUMO is a state of its box. A d band's centre is taken from 10 eV below the Fermi level to 5 eV above. The dipole is the whole cell's, and is positive where its positive end is on top.", "in_order": [{"state": "the surface before the step", "is": "a minimum", "energy_eV": 0.0, "lengths_Å": {"Mo65–Cl70": 4.09, "Mo54–Cl70": 2.55, "Mo50–Cl70": 2.52, "Mo55–Cl70": 2.54}, "bonded_neighbours_Å": {"Mo50": "Cl70 2.52, 10 Mo at 2.59 to 3.15", "Mo54": "Cl70 2.55, Cl69 2.77, 10 Mo at 2.66 to 3.19", "Mo55": "Cl70 2.54, Cl72 2.58, 10 Mo at 2.65 to 3.15", "Mo65": "O66 2.08, Cl67 2.31, Cl68 2.45, Cl69 2.45, Mo49 2.37, Mo53 2.86, Mo52 2.86", "Cl70": "Mo50 2.52, Mo55 2.54, Mo54 2.55"}, "bader_charges_e": {"Mo50": 0.2, "Mo54": 0.28, "Mo55": 0.3, "Mo65": 1.12, "Cl70": -0.6}, "moments_muB": {"cell": 0.53, "Mo50": 0.0, "Mo54": -0.01, "Mo55": 0.0, "Mo65": 0.6, "Cl70": 0.0}, "work_function_eV": 4.91, "d_band_centres_from_the_fermi_level_eV": {"Mo50": -0.58, "Mo54": -0.61, "Mo55": -0.66, "Mo65": -0.47}, "dipole_e_Å": -0.08}, {"state": "the path's start", "is": "a minimum", "energy_eV": 0.01, "lengths_Å": {"Mo65–Cl70": 4.1, "Mo54–Cl70": 2.56, "Mo50–Cl70": 2.51, "Mo55–Cl70": 2.56}, "other_bonds_since_the_reactants": "Mo63–Cl75 parted"}, {"state": "the saddle", "is": "a saddle", "energy_eV": 0.89, "lengths_Å": {"Mo65–Cl70": 2.81, "Mo54–Cl70": 3.41, "Mo50–Cl70": 2.43, "Mo55–Cl70": 4.42}, "angles_deg": {"Mo54–Cl70–Mo65": 84, "Mo50–Cl70–Mo65": 116, "Mo55–Cl70–Mo65": 122}, "imaginary_wavenumber_per_cm": 22, "bonded_neighbours_Å": {"Mo50": "Cl70 2.43, 10 Mo at 2.63 to 3.16", "Mo54": "10 Mo at 2.58 to 3.12", "Mo55": "Cl72 2.52, 10 Mo at 2.64 to 3.15", "Mo65": "O66 1.97, Cl67 2.34, Cl69 2.41, Cl68 2.47, Cl70 2.81, Mo49 2.50, Mo52 2.82, Mo53 2.90", "Cl70": "Mo50 2.43, Mo49 2.63, Mo65 2.81"}, "bader_charges_e": {"Mo50": 0.22, "Mo54": 0.13, "Mo55": 0.16, "Mo65": 1.31, "Cl70": -0.59}, "moments_muB": {"cell": 0.72, "Mo50": 0.0, "Mo54": -0.01, "Mo55": 0.0, "Mo65": 0.74, "Cl70": 0.02}, "work_function_eV": 5.3, "dipole_e_Å": -0.32, "other_bonds_since_the_reactants": "Mo49–Cl70 formed, and Mo63–Cl75 parted"}, {"state": "the path's end", "is": "a minimum", "energy_eV": 0.82, "lengths_Å": {"Mo65–Cl70": 2.72, "Mo54–Cl70": 3.81, "Mo50–Cl70": 2.55, "Mo55–Cl70": 4.92}, "bonded_neighbours_Å": {"Mo50": "Cl70 2.55, 10 Mo at 2.64 to 3.17", "Mo54": "Cl69 2.59, 10 Mo at 2.63 to 3.14", "Mo55": "Cl72 2.53, 10 Mo at 2.66 to 3.17", "Mo65": "O66 1.97, Cl67 2.35, Cl68 2.46, Cl69 2.50, Cl70 2.72, Mo49 2.53, Mo53 2.82, Mo52 2.89", "Cl70": "Mo49 2.55, Mo50 2.55, Mo65 2.72, Mo61 2.98"}, "bader_charges_e": {"Mo50": 0.18, "Mo54": 0.16, "Mo55": 0.16, "Mo65": 1.34, "Cl70": -0.61}, "moments_muB": {"cell": 0.97, "Mo50": 0.03, "Mo54": 0.0, "Mo55": -0.02, "Mo65": 0.99, "Cl70": 0.02}, "work_function_eV": 5.22, "dipole_e_Å": -0.27, "other_bonds_since_the_reactants": "Mo49–Cl70 and Mo61–Cl70 formed"}, {"state": "the surface after the step", "is": "a minimum", "bonded_neighbours_Å": {"Mo50": "10 Mo at 2.61 to 3.15", "Mo54": "Cl71 2.61, Cl75 2.62, 10 Mo at 2.69 to 3.18", "Mo55": "Cl73 2.57, 10 Mo at 2.62 to 3.14"}, "bader_charges_e": {"Mo50": 0.0, "Mo54": 0.25, "Mo55": 0.15}, "work_function_eV": 4.49, "dipole_e_Å": 0.19}, {"state": "the leaving gas", "is": "a molecule of MoOCl₄", "lengths_Å": {"Mo65–Cl70": 2.29}, "bonded_neighbours_Å": {"Mo65": "O66 1.65, Cl67 2.29, Cl70 2.29, Cl69 2.29, Cl68 2.29", "Cl70": "Mo65 2.29"}, "bader_charges_e": {"Mo65": 2.39, "Cl70": -0.44}, "homo_lumo_gap_eV": {"r²SCAN+rVV10": 1.66}}]}, "structures": {"about": "Positions in Å of the reacting groups and the atoms that hold them, with the vacuum along +z. The minima and saddles are r²SCAN+rVV10's. The slab is periodic in its plane, so two bonded atoms may be printed a cell apart.", "the path's start": "Mo49 3.56 5.20 12.56; Mo50 2.71 7.70 12.61; Mo52 4.54 2.54 12.66; Mo53 6.39 5.15 12.70; Mo54 5.48 7.65 12.64; Mo55 4.47 10.29 12.66; Mo56 7.31 2.53 12.62; Mo61 0.92 5.14 12.60; Mo64 1.86 2.56 12.72; Mo65 4.40 4.52 14.68; O66 6.00 3.43 13.92; Cl67 3.02 5.47 16.27; Cl68 3.37 2.31 14.92; Cl69 6.17 6.14 15.02; Cl70 4.05 8.60 14.53", "the saddle": "Mo49 3.60 5.22 12.70; Mo50 2.71 7.70 12.61; Mo52 4.53 2.55 12.65; Mo53 6.40 5.15 12.75; Mo54 5.45 7.72 12.52; Mo55 4.50 10.29 12.56; Mo56 7.32 2.54 12.64; Mo61 0.89 5.11 12.55; Mo64 1.87 2.54 12.73; Mo65 4.56 4.33 14.83; O66 6.01 3.30 13.99; Cl67 3.79 4.54 17.03; Cl68 3.31 2.19 14.86; Cl69 6.33 5.93 15.14; Cl70 3.12 6.74 14.80", "the path's end": "Mo49 3.58 5.18 12.64; Mo50 2.71 7.68 12.60; Mo52 4.53 2.55 12.68; Mo53 6.37 5.15 12.66; Mo54 5.42 7.71 12.58; Mo55 4.54 10.26 12.58; Mo56 7.32 2.53 12.64; Mo61 0.88 5.13 12.60; Mo64 1.88 2.52 12.67; Mo65 4.68 4.50 14.82; O66 6.12 3.45 13.99; Cl67 4.33 4.79 17.12; Cl68 3.51 2.34 14.97; Cl69 6.06 6.59 14.83; Cl70 2.62 6.28 14.74"}, "notes_on_the_results": {"doubts": ["At the saddle none of the step's own bonds is clearly forming or breaking: each is either well beyond a bond's length or little changed by the unstable mode, in which Cl75 moves most. So it's either a very loose saddle or that of another motion on the way, such as a group's turning. Values that rest on it are this path's, and a better path may lie lower."]}, "run_times": ["search for an adatom's site with the learned potential PET-MAD and D3(BJ), 2 runs (75 atoms): 624 to 1,129 s each on 16 vCPUs (AMD EPYC).", "r²SCAN+rVV10 relaxation, with the learned potential PET-MAD choosing the steps, 5 runs (69 to 75 atoms): 215 to 508 s each on 16 vCPUs (AMD EPYC).", "r²SCAN+rVV10 single point, with a search for lower electronic states, 5 runs (69 to 75 atoms): 716 to 1,068 s each on 16 vCPUs (AMD EPYC).", "r²SCAN+rVV10 relaxation, with the learned potential PET-MAD choosing the steps, 7 runs (69 to 75 atoms): 397 to 2,160 s each on 32 vCPUs (AMD EPYC, Intel Xeon).", "r²SCAN+rVV10 single point, with a search for lower electronic states, 10 runs (69 to 75 atoms): 277 to 612 s each on 32 vCPUs (AMD EPYC, Intel Xeon).", "r²SCAN+rVV10 relaxations of a molecule in the DFT code, from several shapes and spins (6 atoms): 141 s on 8 vCPUs (Intel Xeon).", "starts for a second search with the learned potential PET-MAD and D3(BJ), 2 runs (75 atoms): 219 to 258 s each on 8 vCPUs (AMD EPYC).", "searches for saddles and their ends with a learned potential, and not DFT, 7 runs (75 atoms): 6 to 31 s each on one shared H100.", "single points on a second search's paths with the learned potential PET-MAD and D3(BJ), 2 runs (75 atoms): 38 to 44 s each on 4 vCPUs (AMD EPYC).", "search for the step's paths with the learned potential PET-MAD and D3(BJ), 2 runs (75 atoms): 762 to 2,132 s each on 16 vCPUs (AMD EPYC).", "r²SCAN+rVV10 search for saddles and their ends in the DFT code, with the learned potential PET-MAD choosing the steps (75 atoms): 4,122 s on 32 vCPUs (AMD EPYC).", "relaxations with the learned potential PET-MAD and D3(BJ) (69 atoms): 361 s on 8 vCPUs (AMD EPYC).", "r²SCAN+rVV10 relaxation of a molecule in the DFT code, with the learned potential PET-MAD choosing the steps, 2 runs (6 atoms): 37 to 38 s each on 8 vCPUs (AMD EPYC).", "r²SCAN+rVV10 single point of a molecule in the DFT code, with a search for lower electronic states, 2 runs (6 atoms): 53 to 56 s each on 8 vCPUs (AMD EPYC).", "rev-vdW-DF2 single point of a molecule in the DFT code, with a search for lower electronic states (6 atoms): 21 s on 8 vCPUs (AMD EPYC).", "RPBE single point of a molecule in the DFT code, with a search for lower electronic states (6 atoms): 11 s on 8 vCPUs (AMD EPYC).", "rev-vdW-DF2 single point, with a search for lower electronic states, 2 runs (75 atoms): 167 to 242 s each on 32 vCPUs (AMD EPYC, Intel Xeon).", "RPBE single point, with a search for lower electronic states, 2 runs (75 atoms): 175 to 306 s each on 32 vCPUs (AMD EPYC, Intel Xeon).", "rev-vdW-DF2 single points on 3 structures in the DFT code, with a search for lower electronic states (75 atoms): 618 s on 32 vCPUs (AMD EPYC).", "RPBE single points on 3 structures in the DFT code, with a search for lower electronic states (75 atoms): 598 s on 32 vCPUs (AMD EPYC).", "r²SCAN+rVV10 force constants by finite differences in the DFT code (69 atoms): 1,165 s on 16 vCPUs (Intel Xeon).", "r²SCAN+rVV10 force constants by finite differences in the DFT code, 3 runs (75 atoms): 2,286 to 2,422 s each on 32 vCPUs (AMD EPYC).", "r²SCAN+rVV10 force constants by finite differences in the DFT code (6 atoms): 173 s on 8 vCPUs (AMD EPYC).", "search for paths from an adatom's other sides with the learned potential PET-MAD and D3(BJ) (75 atoms): 2,095 s on 16 vCPUs (AMD EPYC).", "relaxations with a learned potential, and not DFT (75 atoms): 1 s on one shared H100."]}